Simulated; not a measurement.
{"formula": "EuOsRhB2", "space_group": "F222", "property": "Mössbauer parameters", "of": {"nucleus": "189Os"}, "method": {"name": "r²SCAN", "program": "dft", "known_error": "These runs use the DFT code's usual PAW data, as the ground state did."}, "notes": ["The parameters are for atoms at rest. Velocities are for the γ ray of 36.2 keV. The coupling is eQVzz, for the ground level's tabulated quadrupole moment Q of +860 mb (Stone, IAEA, INDC(NDS)-0833, 2021).", "The hyperfine field rests on the calculated magnetic order, leaves out its orbital and dipolar parts, which can be as large, and isn't given as a value. It has hardly been tested at this nucleus, and may be several times off.", "The isomer shift is against a source of ¹⁸⁹Ir, from the density at the nucleus by a straight line that is fitted to the measured shifts of 5 sites. So few sites, none of them in an alloy, make the known error itself unsure, and three of them are complex ions, which we calculated in salts of our own choice. We haven't compared this nucleus's calculated couplings with measured ones.", "Spin–orbit coupling is left out, which can move the gradients at and beside Eu and Os. In our tests it moved some heavy elements' by next to nothing, and Bi's in Bi₂Se₃ by over half.", "The gradients are those of the magnetic state, whose order, uneven filling of the orbitals or slight distortion can give a site a gradient or an asymmetry that the structure's symmetry forbids.", "The remaining notes are on the crystal's structure and ground state.", "r²SCAN puts Eu's filled 4f levels too high, which narrows the gap of a compound of divalent Eu or closes it, and its volume can be 5% too small. It also binds trivalent Eu too weakly, by about 0.6 eV for each Eu atom beyond its usual error, in our test against measurement.", "r²SCAN can choose the wrong magnetic order in a metal."], "structure": {"cell": {"a": 6.317, "b": 9.244, "c": 10.258}, "sites": [["Eu", "4a", 0, 0, 0], ["Eu", "4c", 0.25, 0.25, 0.25], ["Os", "8g", 0, 0, 0.3651], ["Rh", "8h", 0.25, 0.25, 0.6168], ["B", "8f", 0, 0.3285, 0], ["B", "8i", 0.25, 0.5625, 0.25]], "relaxed_in": "r²SCAN", "starting_structure": "a guess, made by putting other elements into another crystal's structure, and relaxing or resizing it with learned potentials"}, "values": {"sites": {"Os": {"isomer_shift_mm_per_s": -1.18, "quadrupole_coupling_mm_per_s": 24.43, "Vzz_1e21_V_per_m2": 34.3, "asymmetry": 0.15, "Vzz_axis": "at 65° to its shortest bond (to B)", "contact_hyperfine_field_T": null}}}, "ground_state": {"method": "r²SCAN", "program": "dft", "energy_above_hull_meV_per_atom": 0, "magnetic_order": "ferromagnetic"}, "notes_on_the_results": {"notes": ["At Os the calculation gives a contact hyperfine field of −22.8 T, counted as positive along the crystal's net spin moment.", "By Löwdin's projections in the DFT code, Os's d orbitals hold 6.92 electrons, and dxy + dx²−y² − (dxz + dyz)/2 − dz² is −0.27, with z along the axis of Vzz. These counts move charge from anions to cations, so they compare only between sites with like neighbours, and to about 0.03 electron. A positive imbalance makes Vzz more positive, but uneven p orbitals, which aren't counted, often outweigh it."]}, "run_times": {"this_property": ["r²SCAN single point with electric field gradients (10 atoms, 2,880 k-points, spin-polarised): 2.9 min on 16 vCPUs (Intel Xeon).", "r²SCAN single point with electric field gradients on a coarser k-mesh as a check (10 atoms, 1,215 k-points, spin-polarised): 2.2 min on 16 vCPUs (Intel Xeon).", "r²SCAN single point (10 atoms, 576 k-points, spin-polarised): 73 s on 16 vCPUs (Intel Xeon).", "Together these used 1.7 vCPU-hours."]}}